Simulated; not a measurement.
{"material": "amorphous SiO₂/largely crystalline HfO₂ with an oxide layer of 75% Sm and 25% Ti", "family": "dipole layers between amorphous silica and largely crystalline hafnia", "design": {"dopant": "Ti", "codopant": "Sm", "share": 75}, "added_cations_1e14_per_cm2": {"Sm": 5.44, "Ti": 1.81}, "method": "Learned potentials made this structure. NEP89 quenched the two films, and PET-MAD relaxed them, and then, with every mass set to 25 u, melted the middle of the stack at 5000 K, held it at 3200 K for 4.5 ps, cooled it to 1400 K in 9 ps and then to 100 K, and relaxed it. r²SCAN in our DFT code at 500 eV (PAW, Γ point, dipole correction) then relaxed it for up to 12 steps, towards 0.12 eV/Å. Atoms tagged 0 stayed where the potentials put them, and those tagged 2 moved as one body. The undoped stacks' and crystalline oxides' values were calculated beforehand in our DFT code, with the same PAW files. A threshold shift is the vacuum step of a blank, which is the same stack with a layer of HfO₂, less this stack's. The learned potential is poor for open 4f shells, so it melted Y in place of Sm, and only the DFT relaxation tells the two apart. There Sm is trivalent, with its 4f electrons held in the core, so their levels are left out of the gap.", "check_against_measurements": "This method missed its check: for six elements, differences between mean shifts were 0.32 V off, where 0.25 was allowed and predicting no change gives 0.44. That supports a large change's direction, and not its size. The other quantities are unchecked. No measured shift was compared for Sm. Measured with Ti alone, in other stacks: about +0.25 V for 1 nm of its oxide (Maeng et al., Applied Physics Letters 96, 082905, 2010).", "limits": "There is no silicon channel, gate metal or fixed charge, and the layer was put at the interface by hand. The potentials have no explicit long-range electrostatics. PET-MAD's energies favour large dipoles more than r²SCAN's do, so it probably exaggerates differences between layers. The slab's free faces can set its gap. The melt's height is fixed by an assumed volume for each oxide, which the added thickness mostly repeats.", "note": "This is one small glass. Its step scatters from glass to glass by 0.6 to 1.2 V, depending on the layer, so only the mean of many is a prediction. A state's shares are as our DFT code divides it among the atoms, and another division would give other shares.", "caution": "Some of these results are doubtful; see the notes after them.", "zero_of_the_shifts": "The blank only adds HfO₂ to HfO₂, which should shift nothing, yet its vacuum step lies 0.26 ± 0.05 V from that of the stack with no layer, for an unknown cause. So the zero of these shifts is unsure by about that much, and those from the blank were mostly more negative than the measured ones.", "threshold_shift_of_all_cells_V": {"mean": -0.375, "standard_error": 0.073, "cells": 128, "mean_from_the_stack_with_no_layer": -0.11}, "r2SCAN": {"vacuum_step_hafnia_less_silica_eV": -1.209, "slab_gap_eV": 3.342, "highest_filled_state_shares": {"O": 0.96, "Si": 0.0, "Hf": 0.04, "Sm": 0.0, "Ti": 0.0}, "lowest_empty_state_shares": {"O": 0.21, "Si": 0.01, "Hf": 0.01, "Sm": 0.02, "Ti": 0.75}, "threshold_shift_V": -0.361, "largest_force_left_eV_per_angstrom": 0.366, "dopants": {"Sm": {"effective_coordination_number": 5.99, "oxygen_bond_angstrom": 2.37, "share_of_its_oxygens_on_Si": 0.43, "share_of_its_oxygens_on_Hf": 0.57}, "Ti": {"effective_coordination_number": 4.14, "oxygen_bond_angstrom": 1.853, "share_of_its_oxygens_on_Si": 0.5, "share_of_its_oxygens_on_Hf": 0.25}}, "Si_O_Si_bridges": 42, "oxygens_on_one_Si": 12, "O_O_bonds": 0}, "structure_from_the_learned_potentials": {"cell_angstrom": [10.5, 10.5, 29.0], "elements": "O Si Si O O Si Si O O Si O O O O O O Si Si O O O O O Si O O O O O Si O O Si Si Si O O O O O Si O Si O O Si O Si O O O O O O Si Si Si O Si O Si O O O O O Si Si Si O O O O O O O Hf O O Hf Hf O Hf O Hf O O Hf O O O Hf O O Hf O Hf O O Hf O O O O Hf O O O Hf Hf O O O Hf O Hf O Hf O O O Hf O Hf O Hf O O O Hf O O Hf O O Hf O Hf O O O Hf O O O Sm Sm O Sm O Sm O O O Sm O O O Ti O O Ti Sm O O", "tags": "011101101001001000001100111100000101100011010011010001100011010011011000122121121211212112122221111211222212211222212111211221121211122122112122111111111111111111111", "positions_angstrom": [[3.617, 1.126, 7.42], [0.183, 2.964, 10.994], [6.531, 0.511, 13.75], [8.072, 0.804, 10.371], [2.63, 7.328, 5.594], [6.974, 5.645, 11.62], [2.962, 1.809, 11.481], [6.095, 4.151, 5.831], [6.943, 6.617, 12.958], [1.507, 3.139, 6.216], [9.418, 0.23, 6.047], [1.98, 8.37, 9.995], [2.141, 4.634, 5.977], [0.182, 6.115, 6.039], [6.126, 2.858, 10.183], [10.441, 2.784, 5.884], [6.279, 2.517, 6.021], [1.749, 6.162, 6.37], [7.219, 9.412, 6.899], [8.988, 1.961, 7.97], [1.727, 8.408, 12.586], [9.808, 2.888, 12.373], [2.459, 2.173, 5.32], [8.832, 9.543, 7.0], [6.552, 4.216, 12.319], [4.854, 8.19, 11.365], [8.146, 0.723, 14.108], [5.286, 8.196, 14.932], [9.32, 8.074, 6.604], [2.61, 7.685, 8.689], [4.846, 8.746, 6.36], [6.202, 2.205, 7.62], [6.778, 5.261, 6.821], [8.646, 1.617, 15.439], [9.443, 6.507, 6.975], [10.426, 1.597, 10.124], [6.43, 1.649, 12.594], [1.699, 2.822, 7.811], [9.465, 6.393, 8.607], [7.808, 2.2, 5.569], [0.817, 8.295, 11.106], [5.949, 6.084, 10.482], [3.26, 8.761, 6.137], [0.01, 4.311, 10.112], [5.09, 1.649, 5.304], [9.194, 1.832, 6.346], [2.977, 1.541, 9.892], [2.009, 9.972, 13.344], [9.324, 9.931, 8.499], [8.443, 5.584, 10.984], [3.969, 6.852, 9.003], [2.619, 8.9, 7.615], [6.53, 4.688, 8.321], [2.886, 0.404, 12.309], [5.813, 2.856, 11.754], [3.077, 2.262, 8.447], [6.088, 8.315, 7.266], [6.265, 6.781, 6.776], [9.79, 5.786, 10.098], [1.65, 2.741, 11.743], [3.602, 1.123, 5.789], [4.209, 2.73, 11.958], [8.343, 5.433, 6.476], [1.749, 6.509, 7.977], [10.154, 2.048, 15.1], [0.226, 6.791, 10.965], [5.746, 3.326, 8.698], [9.138, 0.914, 9.211], [5.173, 7.428, 9.981], [5.972, 8.356, 8.899], [3.092, 10.142, 5.287], [4.138, 3.494, 8.547], [8.97, 3.925, 18.768], [0.142, 8.005, 21.69], [0.191, 9.756, 23.645], [1.199, 4.648, 17.898], [1.557, 9.755, 22.17], [3.703, 4.659, 17.373], [2.014, 3.269, 15.398], [6.805, 2.748, 22.188], [0.123, 7.953, 19.528], [5.394, 1.003, 21.7], [0.656, 3.611, 14.046], [1.109, 1.238, 17.63], [9.397, 4.499, 23.28], [0.563, 0.144, 13.547], [8.249, 9.752, 23.71], [7.903, 5.534, 18.458], [9.315, 8.858, 18.424], [7.917, 4.498, 21.901], [8.52, 6.142, 16.614], [6.805, 6.249, 22.188], [2.992, 9.753, 23.704], [8.251, 6.252, 23.71], [1.556, 2.754, 22.167], [1.131, 2.779, 20.018], [5.268, 8.108, 19.344], [3.949, 7.572, 17.504], [10.29, 8.355, 15.362], [6.809, 9.75, 22.184], [1.061, 7.42, 17.771], [2.027, 6.479, 15.303], [5.435, 2.748, 23.66], [5.39, 4.498, 21.702], [1.555, 6.255, 22.17], [2.671, 8.005, 21.886], [3.916, 2.715, 19.201], [7.92, 8.0, 21.896], [9.395, 8.001, 23.28], [5.138, 1.097, 19.595], [4.112, 6.21, 19.708], [5.391, 7.994, 21.701], [8.25, 2.748, 23.713], [9.398, 1.001, 23.279], [5.436, 6.246, 23.661], [2.408, 2.852, 17.308], [0.14, 4.503, 21.688], [0.324, 0.98, 19.51], [7.712, 2.911, 15.585], [5.685, 0.753, 15.068], [0.193, 2.754, 23.645], [2.666, 6.175, 18.328], [6.639, 6.286, 19.906], [4.138, 4.502, 23.282], [5.435, 9.75, 23.651], [5.112, 4.35, 19.586], [1.443, 6.244, 20.048], [2.674, 1.002, 21.884], [6.196, 0.997, 17.877], [4.139, 8.001, 23.282], [2.598, 9.756, 14.832], [6.477, 9.582, 13.021], [0.11, 4.544, 19.588], [2.67, 4.507, 21.886], [0.191, 6.252, 23.646], [7.801, 10.154, 18.31], [0.145, 1.008, 21.688], [4.14, 1.001, 23.28], [8.749, 0.459, 16.558], [8.946, 0.943, 19.317], [7.922, 1.0, 21.893], [0.03, 6.678, 16.143], [2.993, 2.753, 23.697], [2.993, 6.255, 23.701], [6.34, 2.756, 20.157], [0.484, 10.381, 15.825], [4.627, 9.851, 16.566], [1.587, 5.101, 12.953], [9.267, 0.549, 12.139], [4.201, 9.837, 19.061], [4.349, 6.262, 15.683], [1.149, 9.706, 20.021], [6.363, 8.668, 17.749], [10.22, 9.396, 11.195], [7.746, 5.023, 14.783], [3.987, 6.613, 13.415], [5.737, 4.713, 15.262], [10.045, 5.067, 14.774], [2.213, 6.634, 13.492], [9.431, 6.304, 19.586], [3.794, 1.571, 16.752], [5.571, 7.965, 13.15], [5.622, 2.805, 16.461], [6.298, 4.376, 17.991], [6.624, 9.782, 20.058]]}, "structure_after_r2SCAN": {"cell_angstrom": [10.5, 10.5, 29.0], "elements": "O Si Si O O Si Si O O Si O O O O O O Si Si O O O O O Si O O O O O Si O O Si Si Si O O O O O Si O Si O O Si O Si O O O O O O Si Si Si O Si O Si O O O O O Si Si Si O O O O O O O Hf O O Hf Hf O Hf O Hf O O Hf O O O Hf O O Hf O Hf O O Hf O O O O Hf O O O Hf Hf O O O Hf O Hf O Hf O O O Hf O Hf O Hf O O O Hf O O Hf O O Hf O Hf O O O Hf O O O Sm Sm O Sm O Sm O O O Sm O O O Ti O O Ti Sm O O", "tags": "011101101001001000001100111100000101100011010011010001100011010011011000122121121211212112122221111211222212211222212111211221121211122122112122111111111111111111111", "positions_angstrom": [[3.617, 1.126, 7.42], [0.145, 2.988, 10.959], [6.318, 0.538, 13.677], [8.008, 0.818, 10.3], [2.63, 7.328, 5.594], [6.93, 5.688, 11.536], [2.896, 1.813, 11.496], [6.095, 4.151, 5.831], [6.825, 6.694, 12.836], [1.507, 3.139, 6.216], [9.418, 0.23, 6.047], [1.963, 8.359, 9.991], [2.141, 4.634, 5.977], [0.182, 6.115, 6.039], [6.102, 2.853, 10.175], [10.441, 2.784, 5.884], [6.279, 2.517, 6.021], [1.749, 6.162, 6.37], [7.219, 9.412, 6.899], [8.988, 1.961, 7.97], [1.63, 8.454, 12.58], [9.728, 2.942, 12.302], [2.459, 2.173, 5.32], [8.832, 9.543, 7.0], [6.487, 4.271, 12.252], [4.738, 8.144, 11.324], [7.901, 0.596, 14.162], [5.258, 8.168, 14.929], [9.32, 8.074, 6.604], [2.61, 7.685, 8.689], [4.846, 8.746, 6.36], [6.202, 2.205, 7.62], [6.778, 5.261, 6.821], [8.44, 1.663, 15.342], [9.443, 6.507, 6.975], [10.399, 1.624, 10.096], [6.477, 1.708, 12.55], [1.699, 2.822, 7.811], [9.465, 6.393, 8.607], [7.808, 2.2, 5.569], [0.782, 8.339, 11.087], [5.942, 6.091, 10.377], [3.26, 8.761, 6.137], [0.013, 4.346, 10.091], [5.09, 1.649, 5.304], [9.194, 1.832, 6.346], [2.953, 1.551, 9.902], [1.865, 9.974, 13.395], [9.324, 9.931, 8.499], [8.426, 5.59, 10.981], [3.969, 6.852, 9.003], [2.619, 8.9, 7.615], [6.53, 4.688, 8.321], [2.737, 0.446, 12.374], [5.77, 2.88, 11.73], [3.077, 2.262, 8.447], [6.088, 8.315, 7.266], [6.265, 6.781, 6.776], [9.778, 5.807, 10.1], [1.602, 2.774, 11.737], [3.602, 1.123, 5.789], [4.177, 2.696, 11.979], [8.343, 5.433, 6.476], [1.749, 6.509, 7.977], [9.926, 2.07, 14.953], [0.167, 6.839, 10.973], [5.746, 3.326, 8.698], [9.131, 0.911, 9.201], [5.149, 7.439, 9.955], [5.972, 8.356, 8.899], [3.092, 10.142, 5.287], [4.138, 3.494, 8.547], [8.377, 4.315, 18.643], [-0.336, 8.28, 21.51], [-0.288, 10.031, 23.465], [0.558, 5.155, 17.642], [1.078, 10.029, 21.99], [3.185, 4.789, 17.56], [1.833, 3.375, 15.448], [6.327, 3.022, 22.009], [-0.194, 8.263, 19.328], [4.916, 1.277, 21.52], [0.54, 3.584, 14.028], [0.721, 1.352, 17.555], [8.919, 4.773, 23.101], [0.417, 0.081, 13.669], [7.771, 10.027, 23.531], [7.386, 5.955, 18.254], [9.236, 9.341, 18.102], [7.438, 4.772, 21.722], [8.202, 6.257, 16.403], [6.327, 6.523, 22.008], [2.514, 10.027, 23.525], [7.773, 6.526, 23.53], [1.078, 3.028, 21.988], [0.619, 3.084, 19.708], [4.872, 8.244, 19.281], [3.674, 7.756, 17.469], [10.061, 8.086, 15.05], [6.33, 10.024, 22.004], [0.794, 7.85, 17.562], [1.87, 6.459, 15.378], [4.957, 3.022, 23.481], [4.911, 4.772, 21.522], [1.077, 6.529, 21.99], [2.193, 8.28, 21.706], [3.456, 2.826, 19.127], [7.442, 8.274, 21.717], [8.917, 8.275, 23.1], [4.763, 1.255, 19.419], [3.637, 6.451, 19.651], [4.913, 8.268, 21.522], [7.772, 3.022, 23.534], [8.919, 1.276, 23.099], [4.958, 6.521, 23.481], [2.072, 2.857, 17.374], [-0.338, 4.778, 21.509], [-0.183, 1.212, 19.36], [7.469, 2.926, 15.426], [5.335, 0.864, 14.874], [-0.286, 3.028, 23.466], [2.243, 6.468, 18.208], [6.178, 6.521, 19.825], [3.66, 4.776, 23.103], [4.956, 10.025, 23.472], [4.607, 4.571, 19.378], [0.973, 6.517, 19.867], [2.195, 1.277, 21.704], [5.859, 1.036, 17.697], [3.66, 8.276, 23.103], [2.498, 9.652, 14.847], [6.167, 9.646, 12.918], [-0.432, 4.866, 19.385], [2.191, 4.781, 21.707], [-0.287, 6.526, 23.467], [7.439, 10.304, 18.203], [-0.334, 1.282, 21.509], [3.662, 1.275, 23.101], [8.453, 0.609, 16.538], [8.431, 1.17, 19.243], [7.444, 1.275, 21.714], [-0.235, 6.503, 16.102], [2.515, 3.028, 23.517], [2.514, 6.53, 23.522], [5.88, 3.026, 19.909], [0.079, 10.026, 16.001], [4.251, 9.898, 16.444], [1.444, 5.151, 12.988], [9.128, 0.577, 12.178], [3.839, 10.003, 18.888], [4.211, 6.274, 15.728], [0.763, 10.001, 19.894], [6.239, 8.558, 17.812], [10.214, 9.473, 11.12], [7.55, 5.059, 14.551], [3.784, 6.74, 13.433], [5.454, 4.666, 14.977], [9.881, 4.992, 14.74], [1.999, 6.695, 13.57], [8.984, 6.726, 19.276], [3.432, 1.629, 16.767], [5.391, 7.965, 13.124], [5.322, 2.838, 16.251], [5.747, 4.848, 17.717], [6.199, 10.052, 19.919]]}, "notes_on_the_results": {"known_limit": "Where our DFT code holds a lanthanide's 4f shell in the core, it uses pslibrary's PAW files with an added f projector. That projector was set by agreement with VASP, so a repeat in VASP isn't wholly independent. "}, "run_times": ["melt and quench of 2 cells with the learned potential PET-MAD, 64 runs (165 atoms): 2,816 to 5,030 s each on 4 vCPUs (AMD EPYC, Intel Xeon).", "r²SCAN relaxation in our DFT code, 128 runs (165 atoms): 167 to 1,316 s each on 16 vCPUs (AMD EPYC, Intel Xeon).", "HSE06 single point in our DFT code, 4 runs (165 atoms): 504 to 948 s each on 16 vCPUs (AMD EPYC, Intel Xeon)."]}